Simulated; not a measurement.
{"formula": "C16H18Cs2N4O12V2", "space_group": "P-1", "property": "Bader charges", "method": {"name": "r²SCAN+rVV10, with Bader's analysis of the density", "program": "our DFT code", "known_error": "In our tests on over 100 crystals, our DFT code's and VASP's mean charges of an element differed by 0.01 e in the median, and by about 0.3 e at most, in perchlorates, where our DFT code's match a calculation with all the electrons."}, "notes": ["Sites are numbered by element in the order of the structure's list, and are given only where an element's atoms differ by 0.05 e or more.", "A Bader charge is not an oxidation state: in a salt it's usually smaller, and in an alloy it also counts how the atoms share the space.", "Our own script averages the atoms' charges, and gives any maximum of the density on a bond between two like atoms of a non-metal or metalloid to those atoms.", "The remaining notes are on the crystal's structure and ground state.", "The gap in r²SCAN+rVV10 is typically 20 to 30% too narrow, by our tests."], "structure": {"cell": {"a": 7.274, "b": 9.135, "c": 10.019, "alpha": 65.08, "beta": 82.89, "gamma": 76.58}, "sites": [["Cs", "2i", 0.1939, 0.2226, 0.4532], ["V", "2i", 0.2865, 0.7496, 0.7323], ["C", "2i", 0.071, 0.5525, 0.965], ["C", "2i", 0.1818, 0.098, 0.0117], ["C", "2i", 0.1894, 0.9941, 0.1616], ["C", "2i", 0.3146, 0.1957, 0.9489], ["C", "2i", 0.3272, 0.9892, 0.2481], ["C", "2i", 0.4125, 0.7016, 0.0353], ["C", "2i", 0.4529, 0.1964, 0.0348], ["C", "2i", 0.4582, 0.0926, 0.1874], ["O", "2i", 0.0455, 0.6284, 0.3076], ["O", "2i", 0.089, 0.6164, 0.8233], ["O", "2i", 0.155, 0.8706, 0.5922], ["O", "2i", 0.2661, 0.4882, 0.5531], ["O", "2i", 0.4148, 0.9112, 0.7267], ["O", "2i", 0.451, 0.6219, 0.6867], ["N", "2i", 0.1708, 0.5768, 0.0509], ["N", "2i", 0.2922, 0.6777, 0.9643], ["H", "2i", 0.0698, 0.4171, 0.6552], ["H", "2i", 0.0866, 0.6047, 0.2201], ["H", "2i", 0.0736, 0.1029, 0.9442], ["H", "2i", 0.0888, 0.9136, 0.2121], ["H", "2i", 0.2189, 0.5588, 0.4545], ["H", "2i", 0.313, 0.2755, 0.8323], ["H", "2i", 0.3425, 0.5452, 0.581], ["H", "2i", 0.3322, 0.9082, 0.3645], ["H", "2i", 0.4128, 0.6362, 0.1548]], "relaxed_in": "r²SCAN+rVV10", "starting_structure": "a measured one from the Crystallography Open Database"}, "values": {"mean_charges_e": {"Cs": 0.92, "V": 2.21, "C": 0.32, "O": -1.14, "N": -0.88, "H": 0.33}, "charges_of_unlike_sites_e": {"C1": 1.42, "C2": -0.02, "C3": -0.05, "C4": -0.04, "C5": -0.04, "C6": 0.62, "C7": 0.01, "C8": 0.64, "O1": -1.28, "O2": -1.21, "O3": -0.91, "O4": -1.26, "O5": -1.22, "O6": -0.94, "N1": -0.83, "N2": -0.93, "H1": 0.62, "H2": 0.62, "H3": 0.06, "H4": 0.08, "H5": 0.62, "H6": 0.08, "H7": 0.63, "H8": 0.09, "H9": 0.14}, "mean_basin_volumes_Å3": {"Cs": 35.1, "V": 7.5, "C": 9.7, "O": 17.4, "N": 13.3, "H": 4.3}}, "ground_state": {"method": "r²SCAN+rVV10", "program": "our DFT code", "energy_above_hull_meV_per_atom": 184, "magnetic_order": "none"}, "run_times": {"this_property": ["Our DFT code, r²SCAN+rVV10 single point with Bader charges (54 atoms, 72 k-points): 46 s on 16 vCPUs (AMD EPYC)."]}}